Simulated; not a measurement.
{"formula": "Ni2Cu", "space_group": "I4/mmm", "property": "orbital make-up of the electronic states", "method": {"name": "r²SCAN, with Löwdin's projections of the states", "program": "our DFT code", "known_error": "In our tests on 61 crystals, our DFT code and VASP agreed within 0.05 eV on a centre and 1 point on a share nine times in ten, but another choice of orbitals often changes a share by 10 to 60% of itself, and typically moves a centre by 0.1 eV, or by 0.3 for an early metal's d and 0.7 for a metal's p."}, "notes": ["Our DFT code projects the states on free atoms' orbitals, made orthogonal by Löwdin's method, and our own script averages over energy, so counts and shares are approximate.", "A shell's centre is the mean energy of the middle 80% of its filled states, over all its element's atoms, and its marks are the means around their 10% and 90% points. Its count includes its share of the bonds, so a formally empty shell has one too.", "Energies are from the Fermi level, and states are counted down to −12 eV. A shell may have gaps between its marks, so its centre is a mean and needn't be a level. Weight in a distant band can pull a mark far out, and the centre too.", "Densities of states are of both spins, and are converged to about 5%, except beside narrow peaks and in dips. Those at the Fermi level are averaged over about 0.1 eV, so beside a steep edge they take in its tail.", "The rest of the states lies in shells that aren't named, such as most elements' outer s, or in no orbital, as between the atoms. Most metals' empty p shells aren't projected on, so their neighbours' counts and shares take in part of that weight.", "The remaining notes are on the crystal's structure and ground state.", "r²SCAN can give a metal moments that are too large, or that the real one lacks, and can choose the wrong order."], "caution": "The crystal's structure or ground state is in some doubt; see the notes after the results.", "values": {"filled_shells": {"Ni 3d": {"electrons_per_atom": 8.8, "centre_eV": -2.15, "lower_mark_eV": -4.2, "upper_mark_eV": -0.7}, "Cu 3d": {"electrons_per_atom": 9.8, "centre_eV": -2.97, "lower_mark_eV": -4.5, "upper_mark_eV": -1.4}}, "states_at_the_fermi_level_per_eV_per_atom": 0.68, "mean_states_per_eV_per_atom_in_ranges_from_the_fermi_level": {"−1.5 to 0 eV": 1.81, "−0.3 to 0 eV": 0.77, "0 to 0.3 eV": 1.08, "0 to 1.5 eV": 0.51}, "shares_at_the_fermi_level_percent": {"Ni 3d": 79, "Cu 3d": 7, "the rest": 13}, "states_at_the_fermi_level_per_eV_per_atom_of_its_element": {"Ni 3d": 0.81, "Cu 3d": 0.15}}, "structure": {"cell": {"a": 2.479, "c": 10.564}, "sites": [["Ni", "4e", 0, 0, 0.3289], ["Cu", "2a", 0, 0, 0]], "relaxed_in": "r²SCAN", "starting_structure": "a calculated one from the Alexandria database"}, "ground_state": {"method": "r²SCAN", "program": "our DFT code", "energy_above_hull_meV_per_atom": 43, "magnetic_order": "antiferromagnetic"}, "notes_on_the_results": {"notes": ["Within 1.5 eV of the Fermi level the density of states, per eV and atom and averaged over about 0.1 eV, is highest (2.95) at −1.15 eV. Within 1.5 eV of the Fermi level it is lowest (0.29) at +1.10 eV.", "The remaining notes are on the crystal's structure and ground state.", "Another structure of this formula, one from Alexandria in space group P-3m1, lies 6 meV per atom below the crystal."]}, "run_times": {"this_property": ["Our DFT code, r²SCAN single point with density of states (6 atoms, 784 k-points, 4,732-point k-mesh for the density of states, spin-polarised): 14 s on 16 vCPUs (Intel Xeon)."]}}